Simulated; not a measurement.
{"formula": "CaCuAl", "space_group": "Pbcm", "property": "orbital make-up of the electronic states", "method": {"name": "r²SCAN, with Löwdin's projections of the states", "program": "our DFT code", "known_error": "In our tests on 61 crystals, our DFT code and VASP agreed within 0.05 eV on a centre and 1 point on a share nine times in ten, but another choice of orbitals often changes a share by 10 to 60% of itself, and typically moves a centre by 0.1 eV, or by 0.3 for an early metal's d and 0.7 for a metal's p."}, "notes": ["Our DFT code projects the states on free atoms' orbitals, made orthogonal by Löwdin's method, and our own script averages over energy, so counts and shares are approximate.", "A shell's centre is the mean energy of the middle 80% of its filled states, over all its element's atoms, and its marks are the means around their 10% and 90% points. Its count includes its share of the bonds, so a formally empty shell has one too.", "Energies are from the Fermi level, and states are counted down to −12 eV, or −17 for Al 3p. A shell may have gaps between its marks, so its centre is a mean and needn't be a level. Weight in a distant band can pull a mark far out, and the centre too.", "Densities of states are of both spins, and are converged to about 5%, except beside narrow peaks and in dips. Those at the Fermi level are averaged over about 0.1 eV, so beside a steep edge they take in its tail.", "The rest of the states lies in shells that aren't named, such as most elements' outer s, or in no orbital, as between the atoms. Most metals' empty p shells aren't projected on, so their neighbours' counts and shares take in part of that weight.", "The empty d shell of Ca is projected on for the shares, and not for the counts.", "The d shell of Ca is wide enough to take in part of the neighbours' states, so its weight at the Fermi level can be too high."], "caution": "The crystal's structure or ground state is in some doubt; see the notes after the results.", "structure": {"cell": {"a": 5.675, "b": 7.847, "c": 5.375}, "sites": [["Ca", "4d", 0.1349, 0.1031, 0.25], ["Cu", "4d", 0.3867, 0.4695, 0.25], ["Al", "4c", 0.6238, 0.25, 0]], "relaxed_in": "r²SCAN", "starting_structure": "a calculated one, made by putting other elements into a structure from the Materials Project or the Crystallography Open Database and relaxing it with the learned potential PET-OMat"}, "values": {"filled_shells": {"Cu 3d": {"electrons_per_atom": 9.8, "centre_eV": -3.45, "lower_mark_eV": -4.0, "upper_mark_eV": -2.8}, "Al 3p": {"electrons_per_atom": 2.9, "centre_eV": -2.79, "lower_mark_eV": -6.1, "upper_mark_eV": -0.5}}, "states_at_the_fermi_level_per_eV_per_atom": 0.48, "mean_states_per_eV_per_atom_in_ranges_from_the_fermi_level": {"−1.5 to 0 eV": 0.43, "−0.3 to 0 eV": 0.43, "0 to 0.3 eV": 0.48, "0 to 1.5 eV": 0.52}, "shares_at_the_fermi_level_percent": {"Ca 3d": 34, "Al 3p": 31, "Cu 3d": 5, "the rest": 30}, "states_at_the_fermi_level_per_eV_per_atom_of_its_element": {"Ca 3d": 0.49, "Cu 3d": 0.074, "Al 3p": 0.44}}, "ground_state": {"method": "r²SCAN", "program": "our DFT code", "energy_above_hull_meV_per_atom": 25, "magnetic_order": "none"}, "notes_on_the_results": {"notes": ["Within 1.5 eV of the Fermi level the density of states, per eV and atom and averaged over about 0.1 eV, is highest (0.63) at +0.55 eV. Within 1.5 eV of the Fermi level it is lowest (0.32) at −0.80 eV.", "The remaining notes are on the crystal's structure and ground state.", "Another structure of this formula, one built by analogy with a form of CaAuAl, in space group Pnma, lies 20 meV per atom below the crystal."]}, "run_times": {"this_property": ["Our DFT code, r²SCAN single point with density of states, 2 runs (12 atoms, 210 k-points, 1,296-point k-mesh for the density of states): 26 s each on 16 vCPUs (AMD EPYC).", "Of these, the runs added for the analysis of the shells (methods run: r²SCAN) used 6.9 vCPU-minutes.", "Of these, the runs added for the analysis of the Fermi level (methods run: r²SCAN) used 6.9 vCPU-minutes.", "A calculation may also rest on runs that weren't added for it."]}}